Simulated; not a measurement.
{"material": "amorphous SiO₂/largely crystalline HfO₂ with an oxide layer of 75% Al and 25% Eu", "family": "dipole layers between amorphous silica and largely crystalline hafnia", "design": {"dopant": "Eu", "codopant": "Al", "share": 75}, "added_cations_1e14_per_cm2": {"Al": 5.44, "Eu": 1.81}, "method": "Learned potentials made this structure. NEP89 quenched the two films, and PET-MAD relaxed them, and then, with every mass set to 25 u, melted the middle of the stack at 5000 K, held it at 3200 K for 4.5 ps, cooled it to 1400 K in 9 ps and then to 100 K, and relaxed it. r²SCAN in VASP at 420 eV (PAW, Γ point, dipole correction) then relaxed it for up to 12 steps, towards 0.12 eV/Å. Atoms tagged 0 stayed where the potentials put them, and those tagged 2 moved as one body. A threshold shift is the vacuum step of a blank, which is the same stack with a layer of HfO₂, less this stack's. The learned potential is poor for open 4f shells, so it melted Y in place of Eu, and only the DFT relaxation tells the two apart. There Eu is trivalent, with its 4f electrons held in the core, so their levels are left out of the gap. Our DFT code has no PAW file of Eu, Gd or Yb with 4f in the core, so VASP calculated these cells. The undoped ones are our DFT code's.", "check_against_measurements": "This method missed its check: for six elements, differences between mean shifts were 0.32 V off, where 0.25 was allowed and predicting no change gives 0.44. That supports a large change's direction, and not its size. The other quantities are unchecked. Measured with Al alone, in other stacks: +40 mV for each 10¹⁴/cm² (Suarez-Segovia et al., IEEE Electron Device Letters), and +0.12 V for 0.56 nm of its oxide (Zheng et al., IEEE Transactions on Electron Devices, 2022). No measured shift was compared for Eu.", "limits": "There is no silicon channel, gate metal or fixed charge, and the layer was put at the interface by hand. The potentials have no explicit long-range electrostatics. PET-MAD's energies favour large dipoles more than r²SCAN's do, so it probably exaggerates differences between layers. The slab's free faces can set its gap. The melt's height is fixed by an assumed volume for each oxide, which the added thickness mostly repeats.", "note": "This is one small glass. Its step scatters from glass to glass by 0.6 to 1.2 V, depending on the layer, so only the mean of many is a prediction. A state's shares are of its weight inside VASP's PAW spheres, and another division would give other shares.", "zero_of_the_shifts": "The blank only adds HfO₂ to HfO₂, which should shift nothing, yet its vacuum step lies 0.26 ± 0.05 V from that of the stack with no layer, for an unknown cause. So the zero of these shifts is unsure by about that much, and those from the blank were mostly more negative than the measured ones.", "threshold_shift_of_all_cells_V": {"mean": 0.061, "standard_error": 0.088, "cells": 125, "mean_from_the_stack_with_no_layer": 0.329}, "r2SCAN": {"vacuum_step_hafnia_less_silica_eV": -1.088, "slab_gap_eV": 4.313, "highest_filled_state_shares": {"Si": 0.0, "O": 0.79, "Hf": 0.01, "Al": 0.01, "Eu": 0.19}, "lowest_empty_state_shares": {"Si": 0.0, "O": 0.15, "Hf": 0.83, "Al": 0.01, "Eu": 0.01}, "threshold_shift_V": -0.513, "largest_force_left_eV_per_angstrom": 0.146, "dopants": {"Al": {"effective_coordination_number": 3.91, "oxygen_bond_angstrom": 1.788, "share_of_its_oxygens_on_Si": 0.5, "share_of_its_oxygens_on_Hf": 0.55}, "Eu": {"effective_coordination_number": 4.73, "oxygen_bond_angstrom": 2.256, "share_of_its_oxygens_on_Si": 0.44, "share_of_its_oxygens_on_Hf": 0.56}}, "Si_O_Si_bridges": 39, "oxygens_on_one_Si": 18, "O_O_bonds": 0}, "structure_from_the_learned_potentials": {"cell_angstrom": [10.5, 10.5, 29.0], "elements": "Si Si Si Si O Si O O O O O O O O Si O Si O O O O Si Si O Si O Si Si O Si O Si O O Si O O Si Si O Si O O O Si O Si O O O O O O O O Si O O O Si O O O O O O Si O O O Si O O O O Hf Hf Hf O O Hf O Hf O Hf O O Hf O O Hf Hf O O Hf Hf O O Hf Hf O O O O Hf O O Hf O Hf O O Hf O O O O O O O Hf O O O O Hf Hf O O O O O Hf Hf O O O O O O O O Hf Hf Al Al Eu O O O O O O O Al O O Al O Al Eu O Al O", "tags": "10110101010010101001100110010000001010010001110011011111001011010101111012222222211112211112212111111122111221212121221211121121221112221212222211111111111111111111", "positions_angstrom": [[7.868, 8.131, 13.992], [0.029, 0.477, 6.473], [5.651, 1.191, 11.126], [1.848, 0.464, 10.106], [0.359, 4.674, 5.834], [9.2, 4.0, 11.449], [9.82, 3.483, 7.856], [7.094, 0.859, 11.806], [0.684, 6.24, 8.044], [5.621, 1.177, 14.946], [0.181, 1.954, 5.822], [3.672, 9.9, 8.125], [0.34, 7.268, 10.441], [10.15, 7.222, 5.845], [4.832, 3.787, 9.738], [7.643, 7.976, 5.923], [10.374, 6.005, 9.523], [6.54, 6.491, 7.721], [8.519, 3.264, 5.553], [7.858, 8.921, 12.562], [5.051, 5.153, 12.585], [5.299, 6.483, 8.733], [2.772, 0.63, 7.524], [4.48, 1.295, 12.188], [8.262, 10.246, 11.721], [7.267, 3.893, 7.775], [9.726, 9.904, 8.994], [3.546, 4.986, 12.018], [4.418, 3.445, 8.224], [9.18, 8.419, 6.35], [9.658, 9.838, 5.674], [4.358, 3.107, 6.654], [4.987, 6.878, 5.642], [2.139, 1.494, 8.752], [9.754, 1.584, 13.52], [1.559, 10.446, 6.682], [5.447, 10.479, 10.034], [0.732, 6.16, 6.414], [6.57, 6.749, 6.133], [4.979, 7.94, 9.487], [3.713, 6.039, 6.305], [9.44, 8.628, 7.968], [3.912, 6.239, 7.909], [5.764, 2.612, 10.315], [4.313, 9.441, 9.546], [2.791, 6.378, 11.762], [8.556, 4.02, 8.73], [9.779, 0.637, 7.918], [6.712, 7.012, 13.836], [1.424, 8.478, 13.129], [2.232, 6.563, 5.912], [9.713, 2.94, 12.601], [5.565, 5.271, 9.773], [9.53, 0.33, 12.547], [8.508, 3.242, 10.156], [1.721, 8.058, 14.667], [7.074, 5.351, 5.482], [8.817, 5.601, 9.053], [0.606, 1.426, 14.417], [9.993, 3.36, 6.245], [10.478, 4.804, 10.738], [1.563, 1.345, 11.381], [3.708, 4.437, 5.957], [0.652, 9.936, 9.72], [3.584, 1.677, 6.565], [2.74, 4.098, 13.175], [7.146, 3.866, 6.151], [3.543, 4.006, 10.712], [2.985, 9.729, 10.496], [8.609, 9.94, 10.165], [0.424, 9.151, 17.316], [5.812, 2.971, 5.92], [0.122, 2.825, 19.71], [0.746, 6.674, 23.465], [7.749, 6.674, 23.458], [4.249, 0.055, 21.987], [5.998, 2.72, 23.088], [7.748, 0.057, 21.989], [5.998, 4.19, 21.695], [9.5, 6.719, 21.502], [9.497, 2.719, 23.094], [4.081, 0.38, 17.431], [3.913, 8.894, 17.115], [6.998, 0.423, 17.26], [7.736, 8.995, 17.508], [6.0, 6.718, 21.502], [9.499, 4.19, 21.704], [2.502, 4.598, 15.156], [9.548, 9.952, 17.692], [5.905, 5.58, 17.982], [9.966, 6.147, 15.722], [7.749, 5.305, 21.985], [7.744, 3.867, 23.515], [0.675, 5.694, 19.78], [0.749, 5.307, 21.99], [7.276, 4.053, 18.285], [2.112, 2.227, 17.91], [2.611, 2.49, 15.363], [0.881, 3.931, 18.347], [2.588, 0.568, 19.027], [8.816, 7.248, 17.08], [4.152, 4.538, 16.187], [2.495, 1.471, 21.505], [2.497, 9.443, 21.704], [9.544, 1.252, 19.36], [0.742, 0.151, 19.827], [2.904, 8.935, 18.865], [0.746, 0.057, 21.991], [6.0, 1.467, 21.505], [6.14, 6.966, 19.443], [2.494, 6.721, 21.507], [3.359, 6.916, 17.437], [4.248, 5.306, 21.986], [7.561, 9.262, 15.242], [4.25, 6.672, 23.46], [9.227, 4.516, 15.048], [9.497, 9.442, 21.699], [4.249, 3.865, 23.513], [4.396, 0.422, 19.933], [5.999, 9.439, 21.698], [6.176, 1.186, 19.27], [0.566, 7.892, 18.411], [7.668, 5.552, 19.836], [0.748, 1.425, 23.465], [7.866, 2.521, 19.37], [9.402, 6.602, 19.124], [2.498, 2.719, 23.091], [8.552, 1.607, 14.718], [7.747, 9.116, 23.515], [0.745, 9.117, 23.516], [7.911, 8.039, 19.32], [4.27, 6.283, 19.843], [2.373, 6.889, 19.312], [2.497, 7.97, 23.092], [4.249, 9.114, 23.514], [0.748, 3.867, 23.518], [9.368, 4.897, 17.974], [7.748, 1.424, 23.464], [5.763, 8.384, 17.88], [4.247, 1.423, 23.46], [2.498, 4.192, 21.702], [9.498, 1.47, 21.508], [5.999, 7.968, 23.088], [9.497, 7.968, 23.088], [1.519, 7.526, 11.678], [4.15, 5.348, 17.771], [2.677, 1.808, 13.083], [5.489, 2.896, 18.467], [7.325, 3.216, 16.531], [1.011, 4.732, 16.423], [9.227, 7.323, 14.286], [2.689, 4.83, 18.637], [1.476, 10.407, 17.103], [1.534, 6.416, 14.697], [7.134, 0.577, 15.411], [7.804, 0.1, 19.861], [3.094, 8.65, 15.273], [8.911, 3.022, 15.866], [8.064, 4.951, 12.124], [1.238, 1.622, 16.285], [4.683, 2.268, 16.426], [10.185, 2.335, 16.962], [6.662, 5.66, 12.79], [0.548, 8.397, 15.847]]}, "structure_after_r2SCAN": {"cell_angstrom": [10.5, 10.5, 29.0], "elements": "Si Si Si Si O Si O O O O O O O O Si O Si O O O O Si Si O Si O Si Si O Si O Si O O Si O O Si Si O Si O O O Si O Si O O O O O O O O Si O O O Si O O O O O O Si O O O Si O O O O Hf Hf Hf O O Hf O Hf O Hf O O Hf O O Hf Hf O O Hf Hf O O Hf Hf O O O O Hf O O Hf O Hf O O Hf O O O O O O O Hf O O O O Hf Hf O O O O O Hf Hf O O O O O O O O Hf Hf Al Al Eu O O O O O O O Al O O Al O Al Eu O Al O", "tags": "10110101010010101001100110010000001010010001110011011111001011010101111012222222211112211112212111111122111221212121221211121121221112221212222211111111111111111111", "positions_angstrom": [[7.908, 8.328, 13.861], [0.029, 0.477, 6.473], [5.607, 1.229, 11.113], [1.806, 0.466, 10.071], [0.359, 4.674, 5.834], [9.228, 4.108, 11.411], [9.82, 3.483, 7.856], [7.072, 0.958, 11.754], [0.684, 6.24, 8.044], [5.879, 1.578, 14.466], [0.181, 1.954, 5.822], [3.672, 9.9, 8.125], [0.37, 7.391, 10.323], [10.15, 7.222, 5.845], [4.85, 3.809, 9.72], [7.643, 7.976, 5.923], [10.375, 6.086, 9.511], [6.54, 6.491, 7.721], [8.519, 3.264, 5.553], [7.726, 8.998, 12.384], [5.084, 5.502, 12.432], [5.299, 6.483, 8.733], [2.772, 0.63, 7.524], [4.364, 1.34, 12.079], [8.222, 10.337, 11.645], [7.267, 3.893, 7.775], [9.726, 9.904, 8.994], [3.606, 5.408, 11.768], [4.418, 3.445, 8.224], [9.18, 8.419, 6.35], [9.658, 9.838, 5.674], [4.358, 3.107, 6.654], [4.987, 6.878, 5.642], [2.139, 1.494, 8.752], [9.918, 1.659, 13.334], [1.559, 10.446, 6.682], [5.371, 10.483, 10.064], [0.732, 6.16, 6.414], [6.57, 6.749, 6.133], [5.024, 7.95, 9.454], [3.713, 6.039, 6.305], [9.44, 8.628, 7.968], [3.912, 6.239, 7.909], [5.757, 2.624, 10.278], [4.314, 9.407, 9.532], [2.993, 6.776, 11.226], [8.556, 4.02, 8.73], [9.779, 0.637, 7.918], [6.804, 7.135, 13.897], [1.568, 8.839, 12.725], [2.232, 6.563, 5.912], [9.871, 3.026, 12.454], [5.589, 5.275, 9.754], [9.515, 0.375, 12.462], [8.524, 3.279, 10.165], [1.846, 8.502, 14.262], [7.074, 5.351, 5.482], [8.817, 5.601, 9.053], [0.809, 1.579, 14.169], [9.993, 3.36, 6.245], [10.503, 4.906, 10.715], [1.443, 1.356, 11.292], [3.708, 4.437, 5.957], [0.658, 9.898, 9.698], [3.584, 1.677, 6.565], [2.664, 4.718, 12.92], [7.146, 3.866, 6.151], [3.579, 4.095, 10.723], [2.888, 9.562, 10.437], [8.58, 10.027, 10.101], [0.616, 9.581, 16.87], [5.812, 2.971, 5.92], [0.356, 3.248, 19.288], [0.982, 7.077, 22.95], [7.985, 7.076, 22.943], [4.485, 0.458, 21.473], [6.234, 3.122, 22.573], [7.984, 0.46, 21.474], [6.234, 4.593, 21.18], [9.737, 7.121, 20.988], [9.734, 3.122, 22.58], [4.233, 0.744, 16.929], [4.158, 9.261, 16.649], [7.121, 0.86, 16.881], [7.95, 9.472, 17.261], [6.236, 7.12, 20.987], [9.735, 4.593, 21.189], [2.692, 5.126, 14.879], [9.761, 10.403, 17.273], [6.183, 6.005, 17.494], [10.139, 6.493, 15.413], [7.985, 5.708, 21.47], [7.98, 4.27, 23.0], [0.91, 6.105, 19.293], [0.985, 5.71, 21.476], [7.506, 4.472, 17.828], [2.336, 2.619, 17.507], [2.712, 3.004, 14.983], [1.141, 4.334, 17.947], [2.817, 0.931, 18.558], [9.006, 7.724, 16.754], [4.415, 4.968, 15.763], [2.731, 1.873, 20.99], [2.733, 9.846, 21.189], [9.795, 1.699, 18.853], [0.962, 0.573, 19.354], [3.137, 9.303, 18.384], [0.982, 0.46, 21.476], [6.236, 1.87, 20.99], [6.378, 7.36, 18.965], [2.731, 7.124, 20.992], [3.601, 7.288, 16.957], [4.484, 5.708, 21.472], [7.652, 9.566, 15.0], [4.486, 7.075, 22.946], [9.5, 4.852, 14.668], [9.734, 9.844, 21.184], [4.485, 4.268, 22.998], [4.64, 0.808, 19.428], [6.235, 9.842, 21.183], [6.407, 1.637, 18.823], [0.792, 8.298, 17.934], [7.905, 5.941, 19.361], [0.984, 1.827, 22.951], [8.108, 2.924, 18.89], [9.622, 7.025, 18.688], [2.734, 3.122, 22.576], [8.764, 1.834, 14.528], [7.983, 9.518, 23.001], [0.981, 9.52, 23.001], [8.132, 8.432, 18.992], [4.515, 6.644, 19.325], [2.605, 7.291, 18.809], [2.733, 8.372, 22.577], [4.485, 9.517, 23.0], [0.985, 4.27, 23.003], [9.566, 5.349, 17.495], [7.985, 1.827, 22.95], [5.985, 8.8, 17.499], [4.484, 1.826, 22.945], [2.734, 4.594, 21.187], [9.734, 1.873, 20.994], [6.235, 8.37, 22.573], [9.733, 8.371, 22.574], [1.761, 8.037, 11.191], [4.43, 5.744, 17.367], [2.644, 2.402, 12.708], [5.716, 3.347, 18.056], [7.511, 3.666, 16.069], [1.186, 5.159, 16.093], [9.337, 7.626, 14.002], [2.936, 5.218, 18.171], [1.683, 10.822, 16.716], [1.659, 6.871, 14.425], [7.291, 0.884, 15.065], [8.028, 0.482, 19.322], [3.246, 9.053, 14.87], [9.115, 3.376, 15.486], [8.062, 5.012, 12.101], [1.446, 2.002, 15.92], [4.902, 2.681, 15.962], [10.387, 2.724, 16.616], [6.726, 5.828, 12.787], [0.659, 8.921, 15.378]]}, "run_times": ["melt and quench of 2 cells with the learned potential PET-MAD, 64 runs (164 atoms): 3,118 to 6,490 s each on 4 vCPUs (AMD EPYC).", "r²SCAN relaxation in VASP, 128 runs (164 atoms): 824 to 10,440 s each on 16 vCPUs (AMD EPYC, Intel Xeon).", "HSE06 single point in VASP, 4 runs (164 atoms): 1,146 to 2,116 s each on 16 vCPUs (AMD EPYC)."]}